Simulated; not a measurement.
{"formula": "CsPuRuO6", "space_group": "P-1", "property": "band gap", "method": {"name": "HSE06, without phonons or spin–orbit coupling", "program": "dft", "known_error": "We have no test on such magnets, and in our tests on four magnetic dioxides of actinides HSE06 missed the measured gap by 0.3 eV on average."}, "notes": ["The least direct gap is taken within one spin.", "HSE06's band edges were sought on its k-mesh, at points where the ground state's bands lie at or near their edges, and where its own levels pointed to a narrower gap. So a place that symmetry doesn't fix is usually taken from those bands, and is only rough.", "HSE06 with spin–orbit coupling isn't set up here for magnets.", "Spin–orbit coupling, which is left out, splits a partly filled f shell, and may change this gap markedly.", "Coordinates of k are in the reciprocal axes of the conventional cell.", "The remaining notes are on the crystal's structure and ground state.", "The crystal's structure is within 0.1 Å of space group C2/m.", "A partly filled 5f shell has several states in r²SCAN, and a calculation can end in one that is up to 0.1 eV per atom above the lowest, with another gap and another ranking of the magnetic orders. An order of the 5f electrons can distort a crystal far more here than it really does: in our tests it strained a cubic one by 3.5%.", "r²SCAN puts the filled 5f levels of plutonium too high and the empty ones too low, so the real gap may be much wider than r²SCAN's, as it was by 1.5 to 2 eV in our tests of three dioxides.", "The ground state's two gaps alone don't show whether spin–orbit coupling has inverted the bands.", "The magnetic orders were compared without spin–orbit coupling, which is strong on Ru, and can change which is lowest.", "r²SCAN can choose the wrong magnetic order, or give one to a crystal that really has none."], "caution": "Some of these results are doubtful; see the notes after them.", "values": {"band_gap_eV": 1.51, "gap_type": "between opposite spins", "valence_top_at": "near k = (0.42, −0.1, 0.23)", "conduction_bottom_at": "zone-boundary point k = (0, 0.5, 0.5)", "least_direct_gap_eV": 1.76, "least_direct_gap_at": "zone-boundary point k = (0.5, 0, 0.5)", "band_gap_with_spin_orbit_eV": null}, "structure": {"cell": {"a": 7.229, "b": 7.434, "c": 7.506, "alpha": 62.65, "beta": 61.34, "gamma": 60.96}, "sites": [["Cs", "2i", 0.391, 0.3523, 0.8651], ["Pu", "1a", 0, 0, 0], ["Pu", "1g", 0, 0.5, 0.5], ["Ru", "1b", 0, 0, 0.5], ["Ru", "1f", 0.5, 0, 0.5], ["O", "2i", 0.0736, 0.6932, 0.1521], ["O", "2i", 0.077, 0.6893, 0.5515], ["O", "2i", 0.0811, 0.0505, 0.2011], ["O", "2i", 0.2968, 0.9502, 0.4553], ["O", "2i", 0.3179, 0.3108, 0.4488], ["O", "2i", 0.3374, 0.9439, 0.7981]], "relaxed_in": "r²SCAN", "starting_structure": "a calculated one from the Alexandria database"}, "ground_state": {"method": "r²SCAN", "program": "dft", "energy_above_hull_meV_per_atom": 36, "band_gap_eV": 0.14, "band_gap_with_spin_orbit_eV": 0.09, "magnetic_order": "ferrimagnetic"}, "notes_on_the_results": {"notes": ["The valence top is in the spin of the negative moments, and the conduction bottom in the other.", "HSE06 can hold up moments and open a false gap in a compound of a 4d or 5d metal that is really a metal, as many ruthenates and molybdates are.", "The remaining notes are on the crystal's structure and ground state.", "The crystal's relaxation began in space group Imma with 18 atoms in the primitive cell, and didn't keep that symmetry.", "The ground state's moments on plutonium are the spins alone, without the orbital moments that spin–orbit coupling brings. The real moments on plutonium, and their order, may be quite different, or they may vanish."]}, "run_times": {"this_property": ["HSE06 single point with band energies, 2 runs (18 atoms, 3×3×3 k-mesh, bands at 9 k-points, spin-polarised): 13 to 14 min each on 16 vCPUs (Intel Xeon).", "PBEsol+U single point, 2 runs (18 atoms, 12 k-points, spin-polarised): 44 s to 1.8 min each on 4 vCPUs (Intel Xeon).", "PBEsol+U search for the lowest filling of the orbitals (18 atoms, 12 k-points, spin-polarised, light settings): 6.7 min on 4 vCPUs (Intel Xeon).", "HSE06 single point with band energies, with its SCF unconverged (18 atoms, 3×3×3 k-mesh, bands at 9 k-points, spin-polarised): 1.9 min on 16 vCPUs (Intel Xeon).", "Together these used 8.4 vCPU-hours."]}}